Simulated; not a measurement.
{"formula": "DyCuGe", "space_group": "P6_3mc", "property": "sound speeds, the Debye temperature, and rough estimates of the thermal conductivity", "method": {"name": "Christoffel's equation for sound, starting from the crystal as relaxed in revTPSS", "program": "VASP 6.6.1", "run_in": "revTPSS", "by_quantity": ["Debye temperature, longitudinal speed of sound, transverse speed of sound: revTPSS, from the elastic constants"], "in_general": "The elastic constants, from strained cells in the ground state's own method, give the speeds and the Debye temperature. Cahill's model gives the conductivity of a glass, and Slack's formula a rough one for the crystal, with no scattering calculated and the anharmonicity guessed from Poisson's ratio. In our test on 51 measured crystals, with r²SCAN's elastic constants, Slack's was typically off by a factor of 2.6, either way. The ground state's own program gives the stresses. Our own scripts fit the elastic constants to them, and apply the published formulas.", "caveats": ["Our PAW files hold the 4f electrons of Dy in the core, as those of a trivalent ion, so its 4f moments and levels are left out unless a method treats that shell by name."]}, "values": {"longitudinal_sound_speed_of_a_polycrystal_in_km/s": 4.56, "shear_sound_speed_of_a_polycrystal_in_km/s": 2.7, "Debye_mean_of_the_sound_speeds_in_km/s": 2.96, "highest_sound_speed_in_any_direction_in_km/s": 4.89, "lowest_sound_speed_in_any_direction_in_km/s": 2.15, "acoustic_impedance_of_a_polycrystal_in_MRayl": 41.5, "Debye_temperature_from_the_elastic_constants_in_K": 335, "least_lattice_thermal_conductivity_at_300_K_by_Cahill's_model_in_W/(m_K)": 0.74, "lattice_thermal_conductivity_at_300_K_by_Slack's_formula_in_W/(m_K)": null}, "structure": {"cell": {"a": 4.212, "c": 7.088}, "sites": [["Dy", "2a", 0, 0, 0], ["Cu", "2b", "1/3", "2/3", 0.2201], ["Ge", "2b", "1/3", "2/3", 0.7728]], "relaxed_in": "revTPSS", "starting_structure": "a calculated one from the Materials Project"}, "notes_on_the_results": {"notes": ["Sound, from the elastic constants by VASP's revTPSS: in a polycrystal 4.56 km/s lengthwise and 2.70 in shear, from a bulk modulus of 101 GPa, a shear modulus of 66.4 GPa and a density of 9.11 g/cm³. Its acoustic impedance is 41.5 MRayl.", "The three waves' speeds in km/s are 4.86, 3.02 and 2.82 along a; 3.50, 3.02 and 3.02 along c. Over all directions they range from 2.15 to 4.89.", "Debye temperature: 335 K, from a mean speed of 2.96 km/s, which is over the single crystal's directions and weights the slowest waves most.", "Cahill's model gives 0.74 W/(m K) at 300 K for the conductivity that its lattice would have as a glass, which is roughly the least that it could have.", "In revTPSS it is a metal, whose electrons carry and scatter heat, so Slack's estimate is left out."]}, "run_times": {"this_calculation": ["The learned potential PET-OMat, finite-difference Hessian to precondition DFT's relaxation, 4 runs (6 atoms): 10 s each on 4 vCPUs (AMD EPYC), summing to 40 s.", "VASP, revTPSS relaxation in a fixed cell for the elastic constants, 2 runs (6 atoms, 2,560 k-points): 5.7 min (3 steps) and 12 min (4 steps) on 16 vCPUs.", "VASP, revTPSS relaxation in a fixed cell for the elastic constants, 2 runs (6 atoms, 2,560 k-points, 3 steps): 13 to 20 min each on 32 vCPUs (AMD EPYC).", "Together these used 22 vCPU-hours."]}}